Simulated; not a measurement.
{"title": "On NiF₂(110), one Ni atom takes 2 OCH₃ in exchange for the surface's halide", "sort": "ligand exchange", "process": "A model of a step in thermal atomic layer etching. Materials and reagents are varied systematically, so this pair needn't be a known or workable etch.", "surface": "NiF₂(110). The reacting atom is one of the top Ni atoms, chosen for its low coordination. It starts with 5 F as neighbours, of which no F is terminal.", "notation": "Each energy is that of its equation's right side less the left, so it's negative where energy is released. What isn't in square brackets is a gas.", "series": [{"series": "On fluorides and fluorinated surfaces, a metal atom takes 2 OCH₃ in exchange for the surface's halide", "what_changes": "the surface", "here": "NiF₂(110)"}, {"series": "On the (110) face of a rutile difluoride, a metal atom takes 2 OCH₃ in exchange for the surface's halide", "what_changes": "the compound", "here": "NiF₂"}, {"series": "On NiF₂(110), one Ni atom takes 2 of an anionic ligand in exchange for the surface's halide", "what_changes": "the ligand", "here": "OCH₃"}, {"series": "On NiF₂(110), one Ni atom takes one OCH₃ after another", "what_changes": "their number", "here": 2}, {"series": "On fluorides and fluorinated surfaces, a metal atom takes as many OCH₃ as its valence", "what_changes": "the surface", "here": "NiF₂(110)"}], "method": {"slab": "The slab was cut from the crystal, at r²SCAN+rVV10's lattice, as a stoichiometric and nonpolar one whose ending the learned potential PET-MAD chose. Both its sides were relaxed in r²SCAN+rVV10 before its lowest atoms were held. Its ions start in high spin, in an antiferromagnetic order. The searches for lower electronic states keep that order, and no Hubbard U is used. For this record DFT relaxed all but the 30 held atoms of the slab's 108 (Ni₃₆F₇₂), in a periodic cell of 11.26 by 11.26 Å at 109° (1.20 nm²) that is 30 Å high.", "dft": "Plane-wave PAW DFT in our DFT code, with a cutoff of 570 eV (around which the plane waves fade out), the Γ point alone, Gaussian smearing of 0.02 eV and a dipole correction. Each gas is one molecule in a box, at the same cutoff. Structures were converged on r²SCAN+rVV10's own forces, to 0.03 eV/Å unless a doubt says otherwise, by our optimiser, in which a learned potential only chooses the next point. Each energy is then a single point with a search for lower electronic states, magnetic ones included. The values in HSE06-D3(BJ), rev-vdW-DF2, RPBE and ωB97M-V are such single points on r²SCAN+rVV10's structures, and not those methods' own minima or saddles. RPBE has no dispersion term, so can put a state that dispersion binds, as it does a large adsorbed molecule, far too high.", "search": "Each changed surface was searched with the potential PET-MAD-S 1.6, learned from r²SCAN without spin, with D3(BJ) added, in 144 to 528 relaxations from random starts, short hot dynamics, ligands placed anew and hops of anions. That potential was shown Mg in place of Ni, and Zn for the reacting atom. The lowest forms were then annealed and ranked again by a second learned potential, for further starts. Only forms in which every ligand is whole and bonded to the reacting atom, and no other metal atom has moved by over 1.6 Å, were counted. Those counts include a deeper search, from new starts and with more moves of anions, for the surface with 2 OCH₃ on its Ni atom and 2 F fewer and the surface without its Ni atom and 2 F. The vacancy was also searched without the limit on moves. More starts were then made from these states' forms and their relatives' (with other ligands, or more or fewer, on this slab or a like one), and most were first relaxed and ranked with a second learned potential. Such a start led DFT to the given form of [the surface with 2 OCH₃ on its Ni atom and 2 F fewer] and [the surface without its Ni atom and 2 F]. This record's counts and times leave out that ranking, and the starts that weren't kept. Molecules' shapes and spins were searched with the learned potential OrbMol-v2. DFT relaxed the lowest one or few of each, and its own lowest is given. A lower form may exist.", "crystal": "The bulk crystal is NiF₂ in the space group P4_2/mnm, relaxed in r²SCAN+rVV10, with a 5×5×7 mesh of k-points. It starts as an antiferromagnet, and its largest moment in μB ends at 1.8 in HSE06-D3(BJ), 1.6 in RPBE, 1.6 in rev-vdW-DF2, 1.7 in r²SCAN+rVV10 and 1.8 in ωB97M-V."}, "known_errors": ["This sort missed our check against the temperatures at which chlorosilanes and TiCl₄ begin to etch fluoride powders, which tests only an order. Over 17 cases, the energy of an atom's whole removal from one flat face in r²SCAN+rVV10 put 28 of 38 like pairs (74%) in the measured order, where the mark was 75% and chance gives 50%. Those cases rest on seven slabs, and no other ligand or sort of surface was tested.", "A search with twice the effort and another seed led DFT to a form of one of the changed surfaces over 0.1 eV lower in 11 of 46 repeated cases (by up to 1.33 eV). Those repeats were made without any deeper search. On halides, slabs with 1.5 to 2.1 times the atoms changed 12 cases' energies by 0.076 eV on average (2.1% of their mean size), and by at most 0.22. VASP, on the same structures and where it found the same total moments, changed 26 cases' energies by 0.035 eV on average (1.3% of their mean size), and by at most 0.18. A finer k-mesh changed 24 cases' energies by 0.007 eV on average (0.2% of their mean size), and by at most 0.08.", "With two or more ligands on the atom, one search alone can miss a far lower form. ", "Molecules and crystals passed our check of the changes between like cases, against measured or tabulated enthalpies, which include the vibrations that these energies lack. r²SCAN+rVV10's mean errors, with their shares of the enthalpies' mean size, were 0.17 eV (5%) for 19 sublimations of halides, 0.10 eV (9%) for 13 gaseous dimers and adducts, 0.31 eV (33%) for 9 gas reactions that each exchange two to four F for Cl (half of it from InF₃ alone) and 0.33 eV (35%) for 4 reactions that form gaseous acetylacetonates. In the first two groups its values mostly lie above the enthalpies. On r²SCAN+rVV10's structures the four shares were 4, 8, 50 and 52% in HSE06-D3(BJ); 11, 10, 39 and 46% in rev-vdW-DF2; 43, 42, 41 and 53% in RPBE; 4, 5, 35 and 24% in ωB97M-V.", "Energies are electronic ones, extrapolated to no smearing, with no zero-point, thermal or entropy terms and no spin–orbit coupling. They hold for this slab and coverage, and the slab's size wasn't varied for this case.", "These are differences between minima. No barrier was calculated, nor any decomposition of the ligands, and each gas is the one written molecule, though some would condense or form larger ones."], "values": [{"quantity": "energy to take up the last ligand from its acid", "definition": "[the surface with 1 OCH₃ on its Ni atom and 1 F fewer] + CH₃OH → [the surface with 2 OCH₃ on its Ni atom and 2 F fewer] + HF", "eV": {"r²SCAN+rVV10": 0.02, "HSE06-D3(BJ)": 0.11, "rev-vdW-DF2": -0.11, "RPBE": 0.36, "ωB97M-V": 0.05}, "agreement": "The 4 methods with dispersion disagree on the sign, and span 0.22 eV."}, {"quantity": "energy for the atom to leave with its ligands", "definition": "[the surface with 2 OCH₃ on its Ni atom and 2 F fewer] → [the surface without its Ni atom and 2 F] + Ni(OCH₃)₂", "eV": {"r²SCAN+rVV10": 5.81, "HSE06-D3(BJ)": 5.28, "rev-vdW-DF2": 4.27, "RPBE": 2.23, "ωB97M-V": 5.97}, "agreement": "The 4 methods with dispersion agree on the sign, and span 1.70 eV, or 29% of r²SCAN+rVV10's value. RPBE, without dispersion, has the same sign as r²SCAN+rVV10."}, {"quantity": "energy for the atom to leave as its plain halide", "definition": "[the starting surface] → [the surface without its Ni atom and 2 F] + NiF₂", "eV": {"r²SCAN+rVV10": 5.49, "HSE06-D3(BJ)": 5.05, "rev-vdW-DF2": 3.97, "RPBE": 2.62, "ωB97M-V": 5.47}, "agreement": "The 4 methods with dispersion agree on the sign, and span 1.52 eV, or 28% of r²SCAN+rVV10's value. RPBE, without dispersion, has the same sign as r²SCAN+rVV10."}, {"quantity": "energy of the whole removal from this site", "definition": "[the starting surface] + 2 CH₃OH → [the surface without its Ni atom and 2 F] + Ni(OCH₃)₂ + 2 HF", "eV": {"r²SCAN+rVV10": 5.77, "HSE06-D3(BJ)": 5.41, "rev-vdW-DF2": 3.94, "RPBE": 2.8, "ωB97M-V": 5.98}, "agreement": "The 4 methods with dispersion agree on the sign, and span 2.04 eV, or 35% of r²SCAN+rVV10's value. RPBE, without dispersion, has the same sign as r²SCAN+rVV10."}, {"quantity": "energy of the vacancy's healing", "definition": "[the surface without its Ni atom and 2 F] → [the surface without its Ni atom and 2 F, with its other metal atoms free to change sites]", "eV": {"HSE06-D3(BJ)": -0.96, "rev-vdW-DF2": -0.67, "RPBE": -0.61, "ωB97M-V": -1.03}}, {"quantity": "energy of the whole removal from the bulk crystal", "definition": "[one Ni atom's share of the bulk crystal] + 2 CH₃OH → Ni(OCH₃)₂ + 2 HF", "eV": {"r²SCAN+rVV10": 3.8, "HSE06-D3(BJ)": 3.6, "rev-vdW-DF2": 2.42, "RPBE": 1.71, "ωB97M-V": 3.99}, "agreement": "The 4 methods with dispersion agree on the sign, and span 1.57 eV, or 41% of r²SCAN+rVV10's value. RPBE, without dispersion, has the same sign as r²SCAN+rVV10."}, {"quantity": "energy to take up the last ligand from another reagent", "definition": "[the surface with 1 OCH₃ on its Ni atom and 1 F fewer] + Si(CH₃)₃(OCH₃) → [the surface with 2 OCH₃ on its Ni atom and 2 F fewer] + SiF(CH₃)₃", "eV": {"r²SCAN+rVV10": -0.52, "HSE06-D3(BJ)": -0.4, "rev-vdW-DF2": -0.61, "RPBE": -0.25, "ωB97M-V": -0.47}, "agreement": "The 4 methods with dispersion agree on the sign, and span 0.21 eV, or 40% of r²SCAN+rVV10's value. RPBE, without dispersion, has the same sign as r²SCAN+rVV10."}, {"quantity": "energy of the whole removal from this site by that reagent", "definition": "[the starting surface] + 2 Si(CH₃)₃(OCH₃) → [the surface without its Ni atom and 2 F] + Ni(OCH₃)₂ + 2 SiF(CH₃)₃", "eV": {"r²SCAN+rVV10": 4.67, "HSE06-D3(BJ)": 4.4, "rev-vdW-DF2": 2.93, "RPBE": 1.57, "ωB97M-V": 4.95}, "agreement": "The 4 methods with dispersion agree on the sign, and span 2.02 eV, or 43% of r²SCAN+rVV10's value. RPBE, without dispersion, has the same sign as r²SCAN+rVV10."}], "notes": ["The energies of leaving and removal are to the vacancy at the atom's own site. Adding the energy of healing gives them once its neighbours have moved.", "HSE06-D3(BJ)'s values are less sure, since the program warned of the surface with 2 OCH₃ on its Ni atom and 2 F fewer and the surface without its Ni atom and 2 F (dispersion reference change).", "D3's coefficients for Ni switch near these structures, by a step of about 0.05 eV for each such atom, so HSE06-D3(BJ)'s values, and any that build on them, are less sure."], "states": {"about": "All of these are r²SCAN+rVV10's, unless a key names another method. An atom's number is its place in the cell, and a bonded neighbour is any atom within about 1.3 times the sum of the covalent radii. Atoms' moments are Hirshfeld's. A slab's gap and edges are those of the whole thin slab at its k-points, surface states and underside included, so they aren't the material's own. Where a molecule has no bound empty level, its LUMO is a state of its box. The dipole is the whole cell's, and is positive where its positive end is on top. Numbers differ from state to state. Positions are those of the reacting atom, its ligands and their bonded neighbours, or of the atoms around a vacancy, with the vacuum along +z.", "each": [{"state": "the starting surface", "formula": "Ni₃₆F₇₂", "bonded_neighbours_Å": {"Ni36": "F79 1.94, F92 1.97, F89 1.97, F96 1.97, F82 1.97"}, "bonds_that_tie_it_to_the_surface_Å": {"Ni36": [1.94, 1.97, 1.97, 1.97, 1.97]}, "bader_charges_e": {"Ni36": 1.47}, "moments_muB": {"cell": 0.0, "Ni36": 1.75, "sizes on the other Ni": "1.72 to 1.75"}, "gap_eV": {"r²SCAN+rVV10": 1.68, "HSE06-D3(BJ)": 4.32}, "band_edges_from_the_vacuum_eV": {"r²SCAN+rVV10": {"highest_filled": -7.09, "lowest_empty": -5.41}, "HSE06-D3(BJ)": {"highest_filled": -8.61, "lowest_empty": -4.3}}, "dipole_e_Å": 0.01, "positions_Å": "Ni36 -0.57 4.46 13.76; F79 -0.59 4.43 11.82; F82 -2.53 4.34 13.92; F89 1.39 4.58 13.86; F92 -1.09 6.36 13.86; F96 -0.04 2.57 13.92"}, {"state": "the surface with 1 OCH₃ on its Ni atom and 1 F fewer", "formula": "Ni₃₆CH₃OF₇₁", "bonded_neighbours_Å": {"Ni36": "F79 1.95, F89 1.98, F92 1.99, F82 1.99, O108 1.99"}, "bonds_that_tie_it_to_the_surface_Å": {"Ni36": [1.95, 1.98, 1.99, 1.99]}, "ligands'_bonds_to_metal_atoms_Å": ["OCH₃: O108–Ni19 2.07, O108–Ni35 1.99, O108–Ni36 1.99"], "rise_from_its_starting_place_Å": 0.0, "bader_charges_e": {"Ni36": 1.43, "O108": -1.13, "sum over the ligands": -0.56}, "moments_muB": {"cell": 0.0, "Ni36": 1.72, "sizes on the other Ni": "1.72 to 1.75"}, "gap_eV": {"r²SCAN+rVV10": 1.69, "HSE06-D3(BJ)": 4.35}, "dipole_e_Å": 0.29}, {"state": "the surface with 2 OCH₃ on its Ni atom and 2 F fewer", "formula": "Ni₃₆C₂H₆O₂F₇₀", "other_starts_relaxed_by_dft_lie_higher_by_eV": [0.13, 0.13], "bonded_neighbours_Å": {"Ni36": "F79 1.96, F88 2.00, F91 2.00, O107 2.01, O112 2.01"}, "bonds_that_tie_it_to_the_surface_Å": {"Ni36": [1.96, 2.0, 2.0]}, "ligands'_bonds_to_metal_atoms_Å": ["OCH₃: O107–Ni21 2.07, O107–Ni30 1.98, O107–Ni36 2.01", "OCH₃: O112–Ni19 2.07, O112–Ni35 1.98, O112–Ni36 2.01"], "rise_from_its_starting_place_Å": 0.04, "bader_charges_e": {"Ni36": 1.4, "O107": -1.13, "O112": -1.13, "sum over the ligands": -1.15}, "moments_muB": {"cell": 0.0, "Ni36": 1.71, "sizes on the other Ni": "1.72 to 1.75"}, "gap_eV": {"r²SCAN+rVV10": 1.69, "HSE06-D3(BJ)": 4.36}, "band_edges_from_the_vacuum_eV": {"r²SCAN+rVV10": {"highest_filled": -6.33, "lowest_empty": -4.64}, "HSE06-D3(BJ)": {"highest_filled": -7.9, "lowest_empty": -3.54}}, "dipole_e_Å": 0.52, "positions_Å": "Ni19 -1.14 1.02 13.88; Ni21 -3.63 2.81 13.88; Ni30 -2.98 6.30 13.74; Ni35 1.95 2.78 13.74; Ni36 -0.54 4.50 13.80; F79 -0.64 4.36 11.84; F88 1.45 4.69 13.65; F91 -1.01 6.45 13.65; O107 -2.48 4.47 14.31; C108 -2.53 4.68 15.75; H109 -2.43 3.73 16.27; H110 -3.49 5.11 16.03; H111 -1.71 5.36 16.05; O112 0.06 2.65 14.31; C113 0.28 2.68 15.75; H114 0.99 1.89 16.03; H115 0.67 3.66 16.05; H116 -0.66 2.47 16.27"}, {"state": "CH₃OH", "formula": "CH₄O", "bonded_neighbours_Å": {"H1": "O2 0.96"}, "bader_charges_e": {"H1": 0.56, "O2": -1.11}}, {"state": "HF", "formula": "HF", "bonded_neighbours_Å": {"H1": "F2 0.92"}, "bader_charges_e": {"H1": 0.72, "F2": -0.72}}, {"state": "the surface without its Ni atom and 2 F", "formula": "Ni₃₅F₇₀", "other_starts_relaxed_by_dft_lie_higher_by_eV": [0.14, 0.14, 0.57], "bonded_neighbours_Å": {"F78": "Ni16 1.91, Ni18 1.91", "F91": "Ni27 1.89, Ni30 1.90", "F88": "Ni25 1.89, Ni35 1.90", "F81": "Ni21 1.89, Ni30 1.90", "F95": "Ni19 1.89, Ni35 1.90", "Ni27": "F91 1.89, F98 1.91, F92 1.96, F89 2.01, F90 2.06", "Ni25": "F88 1.89, F97 1.91, F86 1.96, F89 2.01, F87 2.06", "Ni21": "F81 1.89, F96 1.91, F83 1.96, F80 2.01, F82 2.06"}, "moments_muB": {"cell": -2.0, "sizes on the other Ni": "1.72 to 1.76"}, "gap_eV": {"r²SCAN+rVV10": 1.38, "HSE06-D3(BJ)": 4.0}, "dipole_e_Å": 0.45, "positions_Å": "Ni21 -3.81 2.78 13.78; Ni25 2.66 6.13 13.78; Ni27 -0.04 8.06 13.78; F78 -0.59 4.43 11.79; F81 -2.70 4.29 13.97; F88 1.55 4.61 13.94; F91 -1.11 6.51 13.94; F95 -0.04 2.39 13.97"}, {"state": "Ni(OCH₃)₂", "formula": "NiC₂H₆O₂", "other_starts_relaxed_by_dft_lie_higher_by_eV": [0.11, 0.47], "bonded_neighbours_Å": {"Ni1": "O2 1.69, O7 1.69"}, "bader_charges_e": {"Ni1": 1.02, "O2": -1.14, "O7": -1.14}, "moments_muB": {"molecule": 2.0, "Ni1": 1.38, "O2": 0.26, "O7": 0.26}, "homo_lumo_gap_eV": {"r²SCAN+rVV10": 2.1, "HSE06-D3(BJ)": 4.19}, "positions_Å": "Ni1 9.62 8.38 8.09; O2 10.89 7.27 7.96; C3 12.19 6.89 8.25; H4 12.72 6.63 7.33; H5 12.74 7.70 8.75; H6 12.20 6.02 8.91; O7 8.35 9.49 8.23; C8 7.03 9.84 8.00; H9 6.62 9.32 7.13; H10 6.41 9.60 8.87; H11 6.96 10.92 7.82"}, {"state": "NiF₂", "formula": "NiF₂", "bonded_neighbours_Å": {"Ni1": "F3 1.70, F2 1.70"}, "bader_charges_e": {"Ni1": 1.26, "F3": -0.63}, "moments_muB": {"molecule": 2.0, "Ni1": 1.64, "F2": 0.18, "F3": 0.18}}, {"state": "the surface without its Ni atom and 2 F, with its other metal atoms free to change sites", "formula": "Ni₃₅F₇₀", "other_starts_relaxed_by_dft_lie_higher_by_eV": [0.0], "bonded_neighbours_Å": {"Ni27": "F91 1.92, F78 1.94, F81 1.98, F99 1.99, F97 2.00", "F78": "Ni27 1.94, Ni16 2.00, Ni18 2.00", "F91": "Ni27 1.92, Ni30 1.92", "F81": "Ni30 1.97, Ni27 1.98, Ni21 2.00", "Ni35": "F74 1.94, F85 1.96, F99 1.96, F93 1.99, F97 1.99", "Ni19": "F95 1.92, F98 1.96, F80 2.02, F94 2.04, F64 2.05, F99 2.05", "Ni25": "F89 1.89, F88 1.92, F86 1.97, F87 2.02, F97 2.03", "F88": "Ni25 1.92, Ni23 1.96"}, "moments_muB": {"cell": -2.0, "sizes on the other Ni": "1.72 to 1.77"}, "gap_eV": {"r²SCAN+rVV10": 1.51, "HSE06-D3(BJ)": 4.19}, "dipole_e_Å": 0.5}, {"state": "Si(CH₃)₃(OCH₃)", "formula": "SiC₄H₁₂O", "bonded_neighbours_Å": {"Si1": "O14 1.65, C6 1.86, C10 1.87, C2 1.87"}, "bader_charges_e": {"Si1": 3.05, "C10": -0.73, "O14": -1.42}}, {"state": "SiF(CH₃)₃", "formula": "SiC₃H₉F", "bonded_neighbours_Å": {"Si1": "F2 1.61, C11 1.86, C3 1.86, C7 1.86"}, "bader_charges_e": {"Si1": 3.06, "F2": -0.88, "C11": -0.75}}]}, "run_times": ["r²SCAN+rVV10 relaxation in our DFT code, with the learned potential PET-MAD choosing the steps, 13 runs (105 to 116 atoms): 235 to 975 s each on 16 vCPUs (AMD EPYC, AMD EPYC 9755, Intel Xeon).", "r²SCAN+rVV10 single point in our DFT code, with a search for lower electronic states, 13 runs (105 to 116 atoms): 169 to 336 s each on 16 vCPUs (AMD EPYC, AMD EPYC 9755, Intel Xeon, Intel Xeon 6975P-C).", "search for low forms with the learned potential PET-MAD and D3(BJ), 8 runs (105 to 116 atoms): 1,170 to 3,221 s each on 16 vCPUs (AMD EPYC, Intel Xeon).", "rev-vdW-DF2 single point in our DFT code, with a search for lower electronic states, 5 runs (105 to 116 atoms): 90 to 186 s each on 16 vCPUs (AMD EPYC, AMD EPYC 9755, Intel Xeon).", "RPBE single point in our DFT code, with a search for lower electronic states, 5 runs (105 to 116 atoms): 66 to 189 s each on 16 vCPUs (AMD EPYC 9755, AMD EPYC 9R45, Intel Xeon).", "HSE06-D3(BJ) single point in our DFT code, with a search for lower electronic states, 2 runs (105 to 108 atoms): 355 to 1,352 s each on 16 vCPUs (AMD EPYC, Intel Xeon).", "ωB97M-V single point in our DFT code, with a search for lower electronic states, 2 runs (105 to 108 atoms): 1,122 to 6,798 s each on 16 vCPUs (AMD EPYC, Intel Xeon).", "anneals by molecular dynamics, and relaxations with a learned potential, and not DFT, 4 runs (105 to 116 atoms): 105 to 120 s each on one shared H100.", "HSE06-D3(BJ) single point in our DFT code, with a search for lower electronic states, 3 runs (105 to 116 atoms): 22 to 36 s each on one H100.", "ωB97M-V single point in our DFT code, with a search for lower electronic states, 3 runs (105 to 116 atoms): 43 to 49 s each on one H100.", "search for a molecule's low forms with the learned potential OrbMol-v2, 6 runs (2 to 18 atoms): 9 to 34 s each on 8 vCPUs (AMD EPYC, Intel Xeon).", "r²SCAN+rVV10 relaxation of a molecule in our DFT code, with the learned potential OrbMol-v2 choosing the steps, 9 runs (2 to 18 atoms): 12 to 263 s each on 16 vCPUs (AMD EPYC, Intel Xeon).", "r²SCAN+rVV10 single point of a molecule in our DFT code, with a search for lower electronic states, 7 runs (2 to 18 atoms): 32 to 630 s each on 8 vCPUs (AMD EPYC, Intel Xeon).", "rev-vdW-DF2 single point of a molecule in our DFT code, with a search for lower electronic states, 5 runs (2 to 18 atoms): 18 to 36 s each on 8 vCPUs (AMD EPYC).", "RPBE single point of a molecule in our DFT code, with a search for lower electronic states, 5 runs (2 to 18 atoms): 9 to 20 s each on 8 vCPUs (AMD EPYC).", "HSE06-D3(BJ) single point of a molecule in our DFT code, with a search for lower electronic states, 3 runs (2 to 14 atoms): 19 to 38 s each on 8 vCPUs (AMD EPYC).", "ωB97M-V single point of a molecule in our DFT code, with a search for lower electronic states, 2 runs (2 to 6 atoms): 66 to 80 s each on 8 vCPUs (AMD EPYC).", "r²SCAN+rVV10 single point of a molecule in our DFT code, with a search for lower electronic states (11 atoms): 122 s on 16 vCPUs (AMD EPYC).", "rev-vdW-DF2 single point of a molecule in our DFT code, with a search for lower electronic states (11 atoms): 37 s on 16 vCPUs (AMD EPYC).", "RPBE single point of a molecule in our DFT code, with a search for lower electronic states (11 atoms): 19 s on 16 vCPUs (AMD EPYC).", "HSE06-D3(BJ) single point of a molecule in our DFT code, with a search for lower electronic states (11 atoms): 93 s on 16 vCPUs (Intel Xeon).", "ωB97M-V single point of a molecule in our DFT code, with a search for lower electronic states (11 atoms): 770 s on 16 vCPUs (Intel Xeon).", "HSE06-D3(BJ) single point of a molecule in our DFT code, with a search for lower electronic states, 2 runs (3 to 18 atoms): 10 to 16 s each on one H200.", "ωB97M-V single point of a molecule in our DFT code, with a search for lower electronic states, 3 runs (3 to 18 atoms): 18 to 20 s each on one H200.", "a run of our DFT code that needed more memory (14 atoms): 55 s on 8 vCPUs (AMD EPYC).", "r²SCAN+rVV10 single point of the bulk crystal in our DFT code, with a search for lower electronic states (6 atoms): 13 s on 16 vCPUs (Intel Xeon).", "rev-vdW-DF2 single point of the bulk crystal in our DFT code, with a search for lower electronic states (6 atoms): 5 s on 16 vCPUs (AMD EPYC).", "RPBE single point of the bulk crystal in our DFT code, with a search for lower electronic states (6 atoms): 11 s on 16 vCPUs (AMD EPYC).", "HSE06-D3(BJ) single point of the bulk crystal in our DFT code, with a search for lower electronic states (6 atoms): 12 s on one H100.", "ωB97M-V single point of the bulk crystal in our DFT code, with a search for lower electronic states (6 atoms): 13 s on one H100."]}